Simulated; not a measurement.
{"material": "amorphous Sn₅₄Zn₂₉Al₁₇ oxide", "family": "amorphous oxide semiconductors", "design": {"base": "Sn", "second": "Al", "second_percent": 17, "third": "Zn", "third_percent": 29, "fourth": null, "fourth_percent": 0}, "nominal_atomic_percent": {"Al": 6.48, "O": 61.9, "Sn": 20.57, "Zn": 11.05}, "method": "One cell of this glass, which learned potentials quenched from the melt and DFT then relaxed. One cell's values scatter about the glass's. Springs kept the hot anions from pairing. So fast a quench leaves more disorder than a real glass has, and the composition may really crystallise or unmix. VASP then calculated the cells in r²SCAN+rVV10 at one k-point, without spin. A cell counts as relaxed if no force is over 0.15 eV/Å. A learned potential proposes how the ions follow a strain or a field, and directions in which it slides are pinned. That can leave one cell's modulus a fifth too high. The moduli are Voigt's averages, an upper bound. Neighbours are counted within 1.32 times the cation's usual distance to its three nearest anions, and their means are over the cations. The mean bond length averages each kind of bond's median. The formation energy is from the elements' crystals and molecules, whose runs had their own cutoff and k-meshes, with no correction. The electrons' responses are plain r²SCAN's. ε∞ is from our DFT code, by perturbation theory on a 3×3×3 mesh, with the cells as VASP had relaxed them. The ions' part of κ is VASP's, with Born charges from a finite field at one k-point. The spectrum is VASP's, of independent electrons on a 3×3×3 mesh, with the empty bands raised by HSE06's shift. Tauc's line is fitted where α is 30,000 to 200,000 per cm, and no gap is given where it ends well below the cells' lowest transitions. The index is at 633 nm, from our DFT code's ε∞, with that spectrum's dispersion.", "check_against_measurements": {"summary": "Against measurements on dense films and bulk glasses of oxides and oxynitrides, this method's mean error, and its root-mean-square error in a change, were: density 1% low and 5% (45 cases); Young's modulus 18% low and 21% (29 cases); index 1% high and 3% (34 cases); dielectric constant κ 3% low and 37% (76 cases); Tauc gap 13% low and 23% (31 cases, and 1 with no value). Over amorphous materials of all sorts, they were 1% high and 2% for 50 bond lengths, and 1% high and 13% for 53 coordination numbers. No formation energy or thermal conductivity was compared. Those cases had ε∞ from VASP's finite field at one k-point, so the index and κ with our DFT code's ε∞ haven't been compared with measurements.", "properties": {"density": {"bar": "met", "least_change_taken_as_resolved": "12%"}, "Young's modulus": {"bar": "missed, with an error in a change of 21% (23% among films), against a bar of 11% and 64% for predicting no change", "least_change_taken_as_resolved": "26%"}, "refractive index": {"bar": "missed, with an error in a change of 4.1% among films, against a bar of 3.5% and 19% for predicting no change", "least_change_taken_as_resolved": "7%"}, "dielectric constant κ": {"bar": "missed, with an error in a change of 37% (45% among films), against a bar of 15% and 90% for predicting no change", "least_change_taken_as_resolved": "57%"}, "mean bond length": {"bar": "missed, with an error in a change of 2.7% among films, against a bar of 2% and 22% for predicting no change", "least_change_taken_as_resolved": "4%"}, "mean coordination number": {"bar": "missed, with an error in a change of 13% (15% among films), against a bar of 10% and 69% for predicting no change", "least_change_taken_as_resolved": "17%"}}}, "atoms_in_the_cell": {"Al": 6, "O": 60, "Sn": 20, "Zn": 11}, "density_g_per_cm3": 5.906, "mean_coordination": 5.405, "mean_bond_length_angstrom": 2.025, "formation_energy_ev_per_atom": -1.923, "static_dielectric_constant": 16.025, "refractive_index": 2.048, "tauc_gap_ev": 2.674, "electronic_dielectric_constant": 4.023, "hse06_gap_between_levels_at_gamma_ev": 2.444, "failures": ["It gave no elastic constants. They came out unstable, which this method's noise can cause."], "structure_from_the_learned_potential": {"cubic_cell_side_angstrom": 10.59, "positions_angstrom": {"Al": [[0.289, 9.865, 0.257], [5.38, 7.125, 3.194], [7.103, 6.24, 1.013], [0.56, 7.684, 8.272], [0.845, 0.555, 8.083], [4.106, 1.31, 7.235]], "O": [[8.849, 9.752, 5.887], [3.116, 2.591, 6.304], [8.008, 1.625, 7.173], [6.893, 4.397, 7.347], [3.458, 4.169, 2.995], [7.179, 7.256, 3.123], [8.212, 4.7, 2.134], [0.035, 6.367, 2.419], [0.878, 6.872, 6.584], [2.108, 7.064, 3.837], [8.968, 9.916, 0.21], [8.802, 6.716, 0.559], [1.187, 2.508, 8.619], [5.404, 5.99, 1.786], [8.317, 2.048, 1.898], [2.561, 1.362, 3.965], [4.864, 8.73, 2.673], [1.315, 8.887, 1.433], [5.16, 1.177, 5.72], [6.368, 0.176, 0.904], [10.226, 3.617, 10.426], [6.081, 8.982, 5.4], [0.623, 9.362, 7.638], [10.029, 1.464, 3.856], [7.604, 6.568, 5.732], [3.012, 2.706, 0.694], [7.285, 10.414, 3.638], [5.04, 1.668, 3.129], [4.927, 10.456, 8.204], [5.477, 3.937, 5.118], [9.317, 9.18, 2.843], [7.109, 5.056, 10.275], [4.694, 6.581, 4.713], [0.014, 8.335, 9.885], [1.939, 4.709, 5.103], [7.927, 2.534, 4.803], [9.812, 0.975, 8.908], [3.559, 8.062, 7.012], [1.489, 0.143, 9.775], [3.854, 8.167, 10.032], [9.42, 7.005, 8.082], [0.328, 0.851, 1.273], [2.602, 0.383, 7.431], [2.339, 5.701, 1.24], [3.819, 10.519, 0.468], [5.534, 3.193, 0.599], [4.334, 5.03, 9.684], [9.722, 7.52, 4.745], [5.223, 2.48, 8.008], [3.869, 5.406, 6.985], [0.411, 3.664, 2.373], [9.604, 4.819, 4.584], [1.084, 9.702, 4.403], [7.683, 2.586, 9.48], [5.813, 6.982, 7.925], [1.862, 6.73, 9.078], [0.348, 1.36, 6.452], [7.437, 9.292, 8.499], [10.122, 4.183, 7.191], [6.681, 7.862, 0.227]], "Sn": [[5.754, 8.908, 7.335], [2.748, 6.58, 5.696], [3.861, 2.816, 4.442], [9.557, 2.933, 8.622], [9.157, 1.074, 5.583], [3.807, 6.684, 8.59], [4.702, 1.49, 1.213], [8.548, 8.083, 9.722], [1.186, 2.201, 0.045], [6.52, 2.637, 6.263], [4.015, 4.629, 1.078], [0.525, 8.228, 3.142], [9.21, 3.238, 3.312], [8.228, 0.083, 1.907], [6.007, 3.898, 9.146], [5.186, 9.049, 0.741], [1.569, 5.123, 3.132], [9.517, 5.948, 6.298], [7.928, 8.643, 4.473], [5.818, 5.729, 6.189]], "Zn": [[8.818, 6.144, 3.361], [0.083, 8.932, 5.914], [7.665, 3.368, 0.725], [1.989, 0.498, 5.574], [3.196, 9.937, 9.139], [1.045, 0.792, 3.031], [9.982, 5.224, 0.869], [1.396, 3.397, 6.674], [7.906, 0.526, 8.936], [1.883, 7.381, 0.346], [5.433, 10.538, 4.13]]}}, "structure_relaxed_by_dft": {"cubic_cell_side_angstrom": 10.582, "positions_angstrom": {"Al": [[0.287, 9.856, 0.255], [5.368, 7.122, 3.185], [7.09, 6.236, 1.011], [0.56, 7.672, 8.268], [0.848, 0.555, 8.085], [4.107, 1.303, 7.233]], "O": [[8.849, 9.745, 5.873], [3.118, 2.582, 6.296], [7.994, 1.61, 7.174], [6.886, 4.39, 7.348], [3.453, 4.169, 2.987], [7.168, 7.259, 3.114], [8.193, 4.699, 2.146], [0.035, 6.361, 2.415], [0.877, 6.865, 6.575], [2.113, 7.058, 3.828], [8.958, 9.904, 0.201], [8.79, 6.715, 0.568], [1.189, 2.519, 8.622], [5.394, 5.988, 1.778], [8.305, 2.056, 1.903], [2.562, 1.361, 3.953], [4.854, 8.733, 2.674], [1.318, 8.889, 1.432], [5.168, 1.158, 5.726], [6.372, 0.182, 0.897], [10.196, 3.623, 10.418], [6.086, 8.966, 5.398], [0.618, 9.355, 7.646], [10.024, 1.457, 3.859], [7.61, 6.528, 5.711], [3.003, 2.703, 0.682], [7.277, 10.408, 3.627], [5.038, 1.673, 3.131], [4.931, 10.448, 8.215], [5.478, 3.932, 5.112], [9.319, 9.181, 2.83], [7.109, 5.063, 10.256], [4.691, 6.573, 4.705], [0.018, 8.318, 9.885], [1.952, 4.701, 5.1], [7.931, 2.559, 4.812], [9.809, 0.985, 8.913], [3.548, 8.056, 6.995], [1.482, 0.15, 9.78], [3.851, 8.162, 10.023], [9.413, 6.994, 8.076], [0.297, 0.849, 1.275], [2.602, 0.381, 7.433], [2.324, 5.694, 1.231], [3.81, 10.519, 0.475], [5.53, 3.197, 0.598], [4.338, 5.04, 9.677], [9.714, 7.52, 4.731], [5.21, 2.478, 8.012], [3.869, 5.395, 6.981], [0.421, 3.64, 2.361], [9.65, 4.812, 4.569], [1.099, 9.691, 4.397], [7.667, 2.575, 9.478], [5.81, 6.981, 7.914], [1.859, 6.71, 9.065], [0.348, 1.355, 6.459], [7.441, 9.282, 8.486], [10.104, 4.176, 7.18], [6.666, 7.855, 0.217]], "Sn": [[5.759, 8.908, 7.334], [2.749, 6.576, 5.688], [3.852, 2.821, 4.434], [9.532, 2.934, 8.611], [9.151, 1.078, 5.587], [3.802, 6.681, 8.58], [4.706, 1.494, 1.216], [8.54, 8.073, 9.718], [1.161, 2.209, 0.056], [6.513, 2.63, 6.262], [4.0, 4.623, 1.071], [0.53, 8.22, 3.135], [9.206, 3.234, 3.311], [8.24, 0.096, 1.904], [5.999, 3.894, 9.146], [5.183, 9.052, 0.737], [1.557, 5.114, 3.131], [9.52, 5.941, 6.288], [7.926, 8.646, 4.459], [5.817, 5.72, 6.18]], "Zn": [[8.8, 6.136, 3.367], [0.093, 8.927, 5.913], [7.675, 3.38, 0.721], [1.992, 0.498, 5.566], [3.186, 9.934, 9.144], [1.051, 0.787, 3.021], [9.978, 5.23, 0.865], [1.409, 3.404, 6.692], [7.897, 0.52, 8.964], [1.869, 7.373, 0.34], [5.414, 10.515, 4.12]]}}, "run_times": ["r²SCAN response to a field in our DFT code, 4 runs (97 to 102 atoms): 24 to 29 s each on one H100."]}